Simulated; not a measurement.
{"formula": "CrTe3", "space_group": "P2_1/c", "property": "one free layer's structure and bands, and the energy to peel it off the crystal", "method": {"name": "r²SCAN+rVV10, with HSE06 for the gap that is marked so", "program": "dft", "known_error": "Layers with moments or a Hubbard U are all but untested against measurement, and in our tests of r²SCAN+rVV10 on others its exfoliation energies lay within the wide scatter of measurements for three crystals and 35% under the one measurement for a fourth, the gaps of 11 monolayers were on average a fifth narrower than tunnelling spectra give on a substrate (which itself narrows them), and the ionisation energies of three dichalcogenides were within 0.15 eV of the usual values on a substrate, so that with the narrow gaps their affinities came out 0.4 to 0.6 eV too large, while wide-gap BN's ionisation energy was 1.5 eV too small. Those tests were all without HSE06."}, "notes": ["X lies along the layer's a, and Y along its b.", "The layer's other figures leave out spin–orbit coupling.", "The free layer keeps the order of spins that it has within the crystal, though the crystal as a whole is antiferromagnetic, and no other was tried.", "The shortest contact between the crystal's layers is Te–Te.", "The layer was relaxed with about 14 Å of vacuum between its images, keeping its symmetry, and wasn't tested for distortions or unstable vibrations. Its cell is converged to about 0.3% by its stress, with any steps made between relaxations in fixed cells.", "The space group and the ground state are the bulk crystal's, as are the sizes of the errors in the later notes, though their warnings about the method hold for the layer too.", "The remaining notes are on the crystal's structure and ground state.", "Without a U, the gap in r²SCAN+rVV10 of a compound with moments on an open d shell can be several times too narrow.", "r²SCAN+rVV10 can choose the wrong magnetic order, or give one to a crystal that really has none."], "caution": "Some of these results are doubtful; see the notes after them.", "values": {"exfoliation_energy_meV_per_Å2": 19.9, "exfoliation_energy_meV_per_atom": 83, "layer_band_gap_eV": 0.75, "layer_gap_is_direct": false, "layer_least_direct_gap_within_one_spin_eV": 0.89, "layer_valence_top_at": "a point 0.4 of the way from Γ to S", "layer_conduction_bottom_at": "a point 0.4 of the way from Γ to X", "layer_band_gap_hse06_eV": 1.24, "layer_band_gap_with_spin_orbit_eV": 0.68, "layer_ionisation_energy_eV": 5.46, "layer_electron_affinity_eV": 4.71, "layer_magnetic_order": "ferromagnetic", "layer_net_moment_μB_per_formula_unit": 3.0, "layer_thickness_between_outermost_nuclei_Å": 4.22, "layer_strain_when_freed_percent": {"least": -0.6, "greatest": 0.0}, "layer_spacing_in_the_crystal_Å": 7.0, "shortest_contact_between_layers_Å": 3.94}, "structure": {"free_layer": {"layer_group_in_its_standard_setting": "pman", "cell": {"a": 11.456, "b": 11.57, "gamma": 90.0}, "columns": ["element", "x", "y", "height_Å", "moment_within_its_sphere_μB"], "atoms": [["Cr", 0.7164, 0.5, -0.091, 3.12], ["Cr", 0.7836, 0.0, -0.091, 3.12], ["Cr", 0.0, 0.3272, 0.0, 3.1], ["Cr", 0.0, 0.6728, 0.0, 3.1], ["Cr", 0.5, 0.1728, 0.0, 3.1], ["Cr", 0.5, 0.8272, 0.0, 3.1], ["Cr", 0.2164, 0.0, 0.091, 3.12], ["Cr", 0.2836, 0.5, 0.091, 3.12], ["Te", 0.5552, 0.5, -2.111, 0.01], ["Te", 0.9448, 0.0, -2.111, 0.01], ["Te", 0.6761, 0.1527, -1.811, -0.08], ["Te", 0.6761, 0.8473, -1.811, -0.08], ["Te", 0.8239, 0.3473, -1.811, -0.08], ["Te", 0.8239, 0.6527, -1.811, -0.08], ["Te", 0.0932, 0.5, -1.534, -0.16], ["Te", 0.4068, 0.0, -1.534, -0.16], ["Te", 0.1154, 0.1663, -1.508, -0.09], ["Te", 0.1154, 0.8337, -1.508, -0.09], ["Te", 0.3846, 0.3337, -1.508, -0.09], ["Te", 0.3846, 0.6663, -1.508, -0.09], ["Te", 0.6155, 0.3337, 1.508, -0.09], ["Te", 0.6155, 0.6663, 1.508, -0.09], ["Te", 0.8845, 0.1663, 1.508, -0.09], ["Te", 0.8845, 0.8337, 1.508, -0.09], ["Te", 0.5932, 0.0, 1.534, -0.16], ["Te", 0.9068, 0.5, 1.534, -0.16], ["Te", 0.1761, 0.3473, 1.811, -0.08], ["Te", 0.1761, 0.6527, 1.811, -0.08], ["Te", 0.324, 0.1527, 1.811, -0.08], ["Te", 0.324, 0.8473, 1.811, -0.08], ["Te", 0.0552, 0.0, 2.111, 0.01], ["Te", 0.4448, 0.5, 2.111, 0.01]], "relaxed_in": "r²SCAN+rVV10"}, "bulk_crystal": {"cell": {"a": 7.976, "b": 11.46, "c": 11.642, "beta": 118.61}, "sites": [["Cr", "4e", 0.0027, 0.0001, 0.1739], ["Cr", "4e", 0.0181, 0.216, 0.506], ["Te", "4e", 0.2077, 0.6164, 0.2344], ["Te", "4e", 0.2119, 0.617, 0.9042], ["Te", "4e", 0.2169, 0.5938, 0.5701], ["Te", "4e", 0.2589, 0.174, 0.9323], ["Te", "4e", 0.2591, 0.1777, 0.2393], ["Te", "4e", 0.3037, 0.0524, 0.6004]], "relaxed_in": "r²SCAN+rVV10", "starting_structure": "a calculated one from the Materials Project"}}, "ground_state": {"method": "r²SCAN+rVV10", "program": "dft", "energy_above_hull_meV_per_atom": 2, "magnetic_order": "antiferromagnetic"}, "notes_on_the_results": {"notes": ["The edges of the layer's gap belong to opposite spins.", "Where the edges lie is less sure than the gap, since other valleys may come close.", "In HSE06, by the DFT code, at the same positions and without spin–orbit coupling, the layer's gap is 1.24 eV. The crystal's gap in HSE06 is 0.87 eV.", "In the DFT code's r²SCAN+rVV10, the layer's gap is 0.68 eV with spin–orbit coupling and 0.75 eV without. The run with the coupling was started with the spins along the layer's normal."]}, "run_times": {"this_property": ["r²SCAN+rVV10 single point, 10 runs (64 atoms, 3×3×3 k-mesh, spin-polarised): 78 s to 3.4 min each on 16 vCPUs (AMD EPYC), summing to 23 min.", "r²SCAN+rVV10 single point (32 atoms, 9 k-points, spin-polarised, cell with vacuum): 1.8 min on 4 vCPUs (Intel Xeon 6975P-C).", "r²SCAN+rVV10 single point (64 atoms, 3×3×3 k-mesh, spin-polarised): 7 s on one H100 GPU.", "r²SCAN+rVV10 relaxation in a fixed cell, 3 runs (32 atoms, 9 k-points, spin-polarised, cell with vacuum, 5 steps): 81 s to 2.3 min each on 16 vCPUs (Intel Xeon), summing to 5.1 min.", "r²SCAN+rVV10 relaxation in a fixed cell (32 atoms, 9 k-points, spin-polarised, cell with vacuum, 5 steps): 5 s on one H100 GPU.", "r²SCAN+rVV10 single point (32 atoms, 9 k-points, spin-polarised, cell with vacuum): 32 s on 16 vCPUs (AMD EPYC).", "r²SCAN+rVV10 single point with band energies, 9 runs (32 atoms, spin-polarised, cell with vacuum): from 85 s (9 k-points, bands at 12 k-points) to 6.0 min (9 k-points, bands at 76 k-points) on 16 vCPUs, summing to 30 min.", "HSE06 single point with band energies, 3 runs (bands at 3 k-points, spin-polarised): from 3.2 min (32 atoms, 2 k-points, cell with vacuum) to 4.2 min (64 atoms, 4 k-points) on 32 vCPUs (AMD EPYC), summing to 11 min.", "PBEsol+U single point (32 atoms, 2 k-points, spin-polarised, cell with vacuum): 35 s on 4 vCPUs (AMD EPYC).", "HSE06 single point (32 atoms, 2 k-points, spin-polarised, cell with vacuum): 56 s on 32 vCPUs (AMD EPYC).", "PBEsol+U single point, 6 runs (64 atoms, 2 k-points, spin-polarised): 35 s to 1.8 min each on 4 vCPUs, summing to 5.2 min.", "PBEsol+U search for the lowest filling of the orbitals (64 atoms, 2 k-points, spin-polarised, light settings): 36 s on 16 vCPUs (Intel Xeon).", "r²SCAN+rVV10+SOC single point with band energies (32 atoms, 8 k-points, bands at 20 k-points, cell with vacuum): 7.2 min on 16 vCPUs (AMD EPYC).", "Together these used 25 vCPU-hours and 11 s of an H100."]}}